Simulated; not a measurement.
{"title": "A matched pair for the selective deposition of HfO₂: Hf(MeCp)₂Me₂, with aniline as the inhibitor, on Ru(0001) and on HfO₂", "precursor": "Hf(MeCp)₂Me₂ [dimethylbis(methylcyclopentadienyl)hafnium]", "inhibitor": "aniline", "co-reactant": "H₂O [water]", "series": ["Selective deposition: each precursor, after aniline, on two surfaces. The first is bare Ru(0001), and the second is amorphous HfO₂ with 6.7 OH per nm²", "Selective deposition: Hf(MeCp)₂Me₂ [dimethylbis(methylcyclopentadienyl)hafnium], after each inhibitor, on two surfaces. The first is bare Ru(0001), and the second is amorphous HfO₂ with 6.7 OH per nm²"], "method": "Plane-wave PAW DFT, on periodic slabs. Learned potentials quenched any glass and proposed the poses and paths, and r²SCAN+rVV10 refined the lowest, so it gives the structures, bond lengths and charges. The other functionals' energies are single points on those structures, with hybrids only where the slab has a gap. A lower pose or path may exist, and only a few sorts of first reaction were searched. On a layer those were up to three sorts at what is left of the surface, and one attack on the inhibitor.", "known_errors": "Such calculations failed our test of whether they predict a measured selectivity. A kinetic rule, which we fixed beforehand, turned their energies into a call of growth on one surface, on the other, or with no selectivity. It was right for 22 of 50 published cases (44%), where always saying “no selectivity” is right for 25. Of the 25 selective cases it got 6 and had 3 backwards, and it called 9 of the other 25 selective. Where all the functionals agreed it was right for 19 of 38. On 24 further cases it got 11, as does that same guess. This tests the slabs, the energies and that rule together, and says nothing of any one energy's accuracy. The simpler comparisons of rates that are given here weren't tested themselves, and neither they nor the methods' agreement should be read as a forecast of whether or where a film grows. Each surface is one small, ideal patch, which is taken to stay as it is. A rate is that of the most reactive site that was found, however scarce, so a face with few such sites can seem as reactive as one with many. Steps, grain boundaries, dirt, later reactions, the precursor's decomposition in the gas and the growth of nuclei are left out, so a ratio of first steps' rates isn't a film's selectivity. This method's transition states missed our check against measurements: r²SCAN+rVV10 put 18 of 19, mostly of small molecules on silicon and metals, lower against the gas than experiments do, and was off by 0.38 eV on average (76% of their mean size, or 3.7 decades in a rate at 250 °C), and rev-vdW-DF2 by 0.30 eV (59%). A second check judged r²SCAN+rVV10's mean errors by pass marks that we fixed beforehand. Its measurements are mostly of small molecules, and its desorptions mostly of weakly bound ones, near 200 K. The 55 free-energy barriers to desorption from metals were 22% off, mostly too high, which passes, but is no better than guessing one value for all (rev-vdW-DF2 was 30% off, mostly too low, and misses). Without Au and Ag r²SCAN+rVV10's error is 32%, which would miss. The 31 on bare oxides and graphite were 18% off, which passes (rev-vdW-DF2 was 29% off, and misses). The 20 prefactors of desorption were 1.5 decades off, mostly too high, which only just passes, but is no better than guessing one value for all. The 16 free-energy barriers to a first reaction on metals were 26% off, mostly too low, which misses (rev-vdW-DF2 was 26% off, mostly too low, and misses). The 14 free-energy barriers to a layer's decomposition on metals were 51% off, mostly too high, which misses, and is no better than guessing one value for all (rev-vdW-DF2 was 50% off, and misses). The worst was four times too high, in a perfect layer that left its fragments no free site, and 3 more layers gave no value. The 10 chances that a precursor reacts at a collision were 4.2 decades off, too high in 8, which misses, and is no better than guessing one value for all (rev-vdW-DF2 was 4.0 decades off, too high in 8, and misses). About half of those references are our estimates from the dose that saturates a face, whereas the calculation is for its best site. The 12 chances that H₂ or CH₄ reacts at a collision with a metal were 1.6 decades off, too high in 12, which passes (rev-vdW-DF2 was 1.0 decades off, too high in 10, and passes). The 43 full layers' densities were 27% off, which misses. On metals the outcome was right for 42 of 43 molecules that react on heating, and 18 of 27 that leave whole, which misses. Another 5 of its slowest cases hadn't ended. No rate was checked for a precursor of Mo, Ru or Hf, on a native oxide, or for any precursor on a layer.", "definitions": "Energies are electronic ones, in eV, with no zero-point term. A binding energy, a top and a reaction energy count from the surface and the molecule apart, and are negative where they lie lower. A reaction's top is its highest saddle, or what stands in for one, and its products may lie higher still. Its barrier is that top above the whole molecule's bound state, as it's given. No barrier was searched between that state and the gas or a path's start, so the desorption barrier is taken as the binding's size. A reaction's values are those of the site where its path was followed, and its product may lie lower at another. A table of the fastest reaction's rates takes each method's own fastest at each temperature. But on a layer each reaction's way in from the gas was followed too, and gives the top where it's the harder step. A layer's loss counts from the intact layer, with any co-reactant apart. It's that of one of the better-held molecules, so a weaker one may go sooner, and the last ones later. A method that has no value for it is given r²SCAN+rVV10's in the fates. Those and the uptakes are a freshly dosed layer's, before any co-reactant. A star marks what is bound to the surface, and ·H a molecule or ligand that has taken up a hydrogen.", "rates": {"about": "Rates are by transition-state theory, from each named method's energies on r²SCAN+rVV10's structures, with a value for each temperature. The spread is the range of the methods' logarithms. rev-vdW-DF2 and optB88-vdW are close kin, so their agreement shows little. Gases are ideal, with their translation, rigid rotation, symmetry number and spin. Calculated vibrations are r²SCAN+rVV10's harmonic ones, of the whole molecule and of the surface's light atoms that it engages. A small imaginary one counts as real, and any under 50 cm⁻¹ is raised to that. Estimated vibrations come from a rule of ours, which turns a gas's rigid motions into soft vibrations and is fitted to calculated ones, so their prefactors are only typical ones. On 919 calculated states, most of them outside that fit, it misses the free energy's thermal part by 12% on average (about 13-fold in a rate at 280 °C), and by far more with bulky ligands, so it's shifted to match a like calculated state where there is one. For a bulky precursor that is bonded or reacting on an insulator's layer, that shift instead comes from fits of ours to how tightly its structure is held, made on about 4,000 calculated states. With each face left out in turn, they miss those states' thermal part by 5% on average (about threefold in a rate at 250 °C). They're less sure in the most crowded states, and at a top that is no saddle. On a conductor's layer the same fits are used, and are less sure, since they were made on insulators. They're corrected there by half of their mean miss on the clean face, for that precursor or else for others. Where a large freed ligand's level on a layer has only an estimate, that is corrected by its mean miss on the clean faces for which we calculated the vibrations. Every site is taken to cover 0.2 nm², to match the calculated one, to ignore its neighbours and to trap each molecule that strikes it while it's empty. Desorption follows from that by detailed balance. “At once” marks a constant over kT/h, about 10¹³ s⁻¹, where this theory fails and no spread is given. A reaction's rate is how fast an unreacted site is converted for good, if that were its only reaction. A product can fall back until its by-product leaves, or until a further step uses it up, which is assumed to take a second. Only the time that a site spends unreacted is counted, so a rate can exceed that step's. A reaction with no barrier, whose product lies below the bound molecule, is taken straight from the gas, with no wait as that molecule, so its rate is an upper limit. A layer's group that leaves as a molecule counts as lost only once it's in the gas. An H atom that splits off an arriving molecule on a metal is assumed not to return. The rate includes the wait for a molecule, so it can't exceed the collisions, and methods that all reach that limit may still differ on the barrier. Tunnelling, other conformers and a weakly bound molecule's free gliding are left out, so the spread isn't the whole error. These are single steps on an ideal face, and not rates of growth.", "celsius": [150, 250, 350], "pressures_Pa": {"precursor": 10, "inhibitor": 100, "co-reactant": 100}}, "surfaces": {"Ru(0001)": {"is": "bare Ru(0001)", "work_function_eV": {"r²SCAN+rVV10": 5.14}}, "HfO₂": {"is": "amorphous HfO₂ with 6.7 OH per nm²", "note": "This is one patch of 1.2 nm² of one glass, whose sites differ from each other and from other patches'.", "slab's_band_edges_from_the_vacuum_eV": {"r²SCAN+rVV10": {"highest_filled": -5.69, "lowest_empty": -1.4}, "HSE06-D3(BJ)": {"highest_filled": -6.39, "lowest_empty": -1.07}}}}, "precursor_on_the_clean_surfaces": {"Ru(0001)": {"cell": "1.57 nm², 100 atoms before the gas, 3×3 k-points and 510 eV", "doubts": ["Some of these results are doubtful; see the notes after them."], "whole_molecule": {"held_by": "4 bonds between its Hf and the face's Ru and 7 bonds between its C and the face's Ru", "shortest_distances_Å": {"its Hf to the face's Ru": 2.6, "its C to the face's Ru": 2.16}, "its_most_stretched_bond": "Hf–C, by 60%", "bader_charge_of_the_bound_molecule_e": -0.12, "binding_energy_eV": {"r²SCAN+rVV10": -3.03, "rev-vdW-DF2": -2.42, "optB88-vdW": -2.1, "spread": "0.93 eV (31%)"}, "vibrations": "calculated", "desorption": {"log10_prefactor_per_second_at_250_C": 19.7, "log10_rate_constant_per_second": {"r²SCAN+rVV10": [-18.6, -11.3, -6.3], "rev-vdW-DF2": [-11.4, -5.4, -1.4], "optB88-vdW": [-7.6, -2.3, 1.2], "spread": [11.0, 9.0, 7.5]}}}, "fastest_reaction_by_r²SCAN+rVV10_at_250_C": {"equation": "Hf(MeCp)₂Me₂ → HfC₇H₁₀* + C₆H₇* + CH₃*, in which further bonds part too", "doubts": ["Some of these results are doubtful; see the notes after them."], "sort": "scission of its Hf–MeCp bond", "lengths_at_its_top_Å": {"Hf–C, parting": 4.06}, "bader_charge_of_the_gas's_atoms_at_its_end_e": -0.04, "reaction_energy_eV": {"r²SCAN+rVV10": -4.41, "rev-vdW-DF2": -3.84, "optB88-vdW": -3.51, "spread": "0.90 eV (20%)"}, "vibrations": "calculated", "log10_prefactor_per_second_at_250_C": 13.1, "notes_on_the_results": {"doubts": ["Another proposed path, which might be lower, came to nothing in DFT.", "One of its bonds parts where no saddle was located, so its saddle is that of another stage.", "Its saddle is very loose, or another motion's.", "Bonds other than its own changed too, and the energies include that.", "Its reaction energy is that of a lower form of the product, to which no way was calculated."]}}, "other_reactions": [{"equation": "Hf(MeCp)₂Me₂ → C₁₄H₁₉Hf* + H*, by C–H scission", "doubts": ["Some of these results are doubtful; see the notes after them."], "r²SCAN+rVV10": {"reaction_energy_eV": -3.35}, "notes_on_the_results": {"doubts": ["Another proposed path, which might be lower, came to nothing in DFT.", "Its reaction energy is that of a lower form of the product, to which no way was calculated."]}}, {"equation": "Hf(MeCp)₂Me₂ → Hf(MeCp)₂Me* + Me*", "doubts": ["Some of these results are doubtful; see the notes after them."], "r²SCAN+rVV10": {"reaction_energy_eV": -4.34}, "notes_on_the_results": {"doubts": ["Another proposed path, which might be lower, came to nothing in DFT.", "In its product's settled form a further bond (Hf–C) is 122% longer than in the gas, and so has all but parted.", "Its reaction energy is that of a lower form of the product, to which no way was calculated."]}}], "notes_on_the_results": {"doubts": ["The bound molecule has a bond far longer than in the gas (Hf–C, by 60%), so it's only loosely called whole. Its binding, and the barriers that count from it, are those of a molecule that has already opened or partly come apart."]}}, "HfO₂": {"cell": "1.19 nm², 105 atoms before the gas, 1×1 k-points and 540 eV", "doubts": ["Some of these results are doubtful; see the notes after them."], "whole_molecule": {"held_by": "no bond or hydrogen bond, going by distances", "shortest_distances_Å": {"its C to the face's Hf": 3.02}, "bader_charge_of_the_bound_molecule_e": 0.02, "binding_energy_eV": {"r²SCAN+rVV10": -1.41, "rev-vdW-DF2": -1.16, "optB88-vdW": -1.53, "HSE06-D3(BJ)": -1.71, "ωB97M-V": -1.56, "spread": "0.55 eV (39%)"}, "vibrations": "calculated", "desorption": {"log10_prefactor_per_second_at_250_C": 18.1, "log10_rate_constant_per_second": {"r²SCAN+rVV10": [2.6, 5.5, 7.5], "rev-vdW-DF2": [5.6, 8.0, 9.6], "optB88-vdW": [1.1, 4.4, 6.6], "HSE06-D3(BJ)": [-1.0, 2.7, 5.1], "ωB97M-V": [0.9, 4.2, 6.4], "spread": [6.6, 5.3, 4.5]}}}, "fastest_reaction_by_r²SCAN+rVV10_at_250_C": {"equation": "O–H* + Hf(MeCp)₂Me₂ → O–Hf(MeCp)₂Me* + CH₄", "doubts": ["Its top is the highest structure on the lowest way through all that DFT's search calculated, and may be no true saddle.", "Some of these results are doubtful; see the notes after them."], "sort": "exchange of its Me with the face's O–H", "lengths_at_its_top_Å": {"O–H, parting": 1.13, "Hf–C, parting": 2.61, "H–C, forming": 1.47, "Hf–O, forming": 2.18}, "reaction_energy_with_the_by_product_in_the_gas_eV": {"r²SCAN+rVV10": -2.42, "rev-vdW-DF2": -2.28, "optB88-vdW": -2.51, "HSE06-D3(BJ)": -2.51, "ωB97M-V": -2.4, "spread": "0.23 eV (10%)"}, "the_same_with_the_product_settled_to_a_lower_form_which_the_rates_do_not_use_eV": {"r²SCAN+rVV10": -2.57, "rev-vdW-DF2": -2.41, "optB88-vdW": -2.68, "HSE06-D3(BJ)": -2.67, "ωB97M-V": -2.57, "spread": "0.27 eV (11%)"}, "desorption_barrier_of_the_by_product_eV": {"r²SCAN+rVV10": 0.27, "rev-vdW-DF2": 0.23, "optB88-vdW": 0.33, "HSE06-D3(BJ)": 0.31, "ωB97M-V": 0.3, "spread": "0.10 eV (37%)"}, "vibrations": "calculated", "log10_prefactor_per_second_at_250_C": 11.0, "notes_on_the_results": {"doubts": ["An approximate top stands in for its transition state, so its rate is rough."]}}, "other_reactions": [{"equation": "O–H* + Hf(MeCp)₂Me₂ → O–Hf(MeCp)Me₂* + MeCpH", "doubts": ["Some of these results are doubtful; see the notes after them."], "r²SCAN+rVV10": {"reaction_energy_with_the_by_product_in_the_gas_eV": -0.4}, "notes_on_the_results": {"doubts": ["On its path the molecule comes near its periodic image, so the values include that contact.", "A path with a saddle 0.18 eV lower was passed over, for its poorer product or its other stages."]}}, {"equation": "Hf(MeCp)₂Me₂ → Hf(MeCp)₂Me* + Me*", "doubts": ["Some of these results are doubtful; see the notes after them."], "r²SCAN+rVV10": {"reaction_energy_eV": -1.11}, "notes_on_the_results": {"doubts": ["At 250 °C its product mostly falls back.", "A path with a saddle 0.24 eV lower was passed over, for its poorer product or its other stages.", "Its reaction energy is that of a lower form of the product, to which no way was calculated."]}}], "notes_on_the_results": {"doubts": ["The bound molecule comes within 2.6 Å of its periodic image, so its energy includes that contact."]}}}, "inhibitor_on_the_clean_surfaces": {"Ru(0001)": {"cell": "1.01 nm², 64 atoms before the gas, 3×3 k-points and 510 eV", "whole_molecule": {"held_by": "3 bonds between its C and the face's Ru and 1 bond between its N and the face's Ru", "shortest_distances_Å": {"its C to the face's Ru": 2.15, "its N to the face's Ru": 2.21}, "its_most_stretched_bond": "C–C, by 4%", "bader_charge_of_the_bound_molecule_e": -0.29, "binding_energy_eV": {"r²SCAN+rVV10": -3.48, "rev-vdW-DF2": -3.03, "optB88-vdW": -2.75, "spread": "0.73 eV (21%)"}, "vibrations": "calculated", "desorption": {"log10_prefactor_per_second_at_250_C": 19.0, "log10_rate_constant_per_second": {"r²SCAN+rVV10": [-22.2, -14.3, -8.9], "rev-vdW-DF2": [-16.8, -10.0, -5.3], "optB88-vdW": [-13.5, -7.2, -3.0], "spread": [8.7, 7.1, 5.9]}}}, "fastest_reaction_by_r²SCAN+rVV10_at_250_C": {"equation": "aniline → NHPh* + H*, by N–H scission", "doubts": ["Some of these results are doubtful; see the notes after them."], "sort": "scission of its N–H bond", "lengths_at_its_top_Å": {"N–H, parting": 1.45}, "bader_charge_of_the_gas's_atoms_at_its_end_e": -1.01, "reaction_energy_eV": {"r²SCAN+rVV10": -3.47, "rev-vdW-DF2": -3.03, "optB88-vdW": -2.73, "spread": "0.74 eV (21%)"}, "vibrations": "calculated and estimated", "log10_prefactor_per_second_at_250_C": 13.3, "notes_on_the_results": {"doubts": ["By r²SCAN+rVV10 at 250 °C its H could return within a second, so its rate holds only if that H is carried off.", "Its reaction energy is that of a lower form of the product, to which no way was calculated."]}}, "other_reactions": [{"equation": "aniline → C₆H₆N* + H*, by C–H scission", "r²SCAN+rVV10": {"reaction_energy_eV": -3.14}}]}, "HfO₂": {"cell": "1.19 nm², 105 atoms before the gas, 1×1 k-points and 540 eV", "whole_molecule": {"held_by": "1 bond between its N and the face's Hf and 1 hydrogen bond between its H and the face's O", "shortest_distances_Å": {"its N to the face's Hf": 2.45, "its H to the face's O": 1.93}, "bader_charge_of_the_bound_molecule_e": 0.05, "binding_energy_eV": {"r²SCAN+rVV10": -1.4, "rev-vdW-DF2": -1.18, "optB88-vdW": -1.42, "HSE06-D3(BJ)": -1.54}, "vibrations": "calculated", "desorption": {"log10_prefactor_per_second_at_250_C": 18.3, "log10_rate_constant_per_second": {"r²SCAN+rVV10": [3.1, 6.0, 8.0], "rev-vdW-DF2": [5.7, 8.1, 9.7], "optB88-vdW": [2.8, 5.8, 7.8], "HSE06-D3(BJ)": [1.4, 4.7, 6.9], "ωB97M-V": [1.9, 5.1, 7.2], "spread": [4.3, 3.4, 2.8]}}}, "fastest_reaction_by_r²SCAN+rVV10_at_250_C": {"equation": "OH* + aniline → NHPh* + H₂O", "sort": "condensation of its N–H with the face's O–H group", "lengths_at_its_top_Å": {"N–H, parting": 1.44, "H–O, forming": 1.11, "Hf–N, forming": 2.28}, "reaction_energy_with_the_by_product_in_the_gas_eV": {"r²SCAN+rVV10": 0.28, "rev-vdW-DF2": 0.39, "optB88-vdW": 0.29, "HSE06-D3(BJ)": 0.1, "ωB97M-V": 0.25, "spread": "0.29 eV (104%)"}, "desorption_barrier_of_the_by_product_eV": {"r²SCAN+rVV10": 0.63, "rev-vdW-DF2": 0.58, "optB88-vdW": 0.65, "HSE06-D3(BJ)": 0.58, "ωB97M-V": 0.6, "spread": "0.07 eV (11%)"}, "vibrations": "calculated", "log10_prefactor_per_second_at_250_C": 13.2}, "other_reactions": [{"equation": "aniline → aniline*, which only swaps a proton with the face", "doubts": ["Some of these results are doubtful; see the notes after them."], "r²SCAN+rVV10": {"reaction_energy_eV": -1.37}, "notes_on_the_results": {"doubts": ["At 250 °C its product mostly falls back.", "Its saddle is very loose, or another motion's.", "Bonds other than its own changed too, and the energies include that.", "Its product is the whole molecule again, so its energy is no scission's, and its rate is only that of the swap."]}}]}}, "inhibitor_layers": {"Ru(0001)": {"form": "a layer of C₆H₆N from aniline, held by N–Ru and C–Ru bonds (aniline → C₆H₆N* + ½ H₂)", "molecules_in_the_cell": 3, "molecules_per_nm2": 1.9, "height_Å": 2.6, "bonds_to_the_face": {"N–Ru": {"for_each_molecule": 1.0, "mean_Å": 2.14}, "C–Ru": {"for_each_molecule": 4.7, "mean_Å": 2.28}}, "share_of_the_face_hidden_from_above": 0.74, "widest_opening_from_above_Å": 3.6, "widest_opening_with_one_missing_Å": 6.8, "energy_of_adding_the_first_eV": {"r²SCAN+rVV10": -2.85, "rev-vdW-DF2": -2.47, "optB88-vdW": -2.26, "spread": "0.59 eV (21%)"}, "loss_by_H₂O": {"equation": "C₆H₆N* + H₂O → aniline + OH*", "doubts": ["Some of these results are doubtful; see the notes after them."], "note": "In r²SCAN+rVV10 its top is crossed far faster than this, and the rate is set by the escape of what leaves.", "reaction_energy_with_the_by_product_adsorbed_eV": {"rev-vdW-DF2": -0.86, "optB88-vdW": -0.87}, "reaction_energy_with_the_by_product_in_the_gas_eV": {"r²SCAN+rVV10": 2.12, "rev-vdW-DF2": 1.84, "optB88-vdW": 1.59, "spread": "0.53 eV (25%)"}, "the_same_with_the_product_settled_to_a_lower_form_which_the_rates_do_not_use_eV": {"r²SCAN+rVV10": 1.93, "rev-vdW-DF2": 1.71}, "vibrations": "calculated", "notes_on_the_results": {"doubts": ["The layer is crowded, in that its weakest molecule gains 0.5 eV less than a lone one in r²SCAN+rVV10. Any one molecule's loss can relieve that, so a fast loss may only thin the layer."]}}}, "HfO₂": {"form": "a layer of C₆H₆N from aniline, held by N–Hf bonds, in place of some of the face's OH (aniline + OH* → C₆H₆N* + H₂O)", "molecules_in_the_cell": 5, "molecules_per_nm2": 4.2, "height_Å": 4.2, "bonds_to_the_face": {"N–Hf": {"for_each_molecule": 1.6, "mean_Å": 2.26}}, "share_of_the_face_hidden_from_above": 0.95, "widest_opening_from_above_Å": 1.2, "widest_opening_with_one_missing_Å": 2.3, "face's_protons_left_in_the_cell": {"O–H": 3}, "energy_of_adding_the_first_eV": {"r²SCAN+rVV10": 0.23, "rev-vdW-DF2": 0.34, "optB88-vdW": 0.24, "HSE06-D3(BJ)": 0.04, "ωB97M-V": 0.19, "spread": "0.30 eV (130%)"}, "loss_by_heat": {"equation": "C₆H₆N* + H* → aniline", "doubts": ["Some of these results are doubtful; see the notes after them."], "reaction_energy_with_the_by_product_in_the_gas_eV": {"r²SCAN+rVV10": 1.11, "rev-vdW-DF2": 0.84, "optB88-vdW": 1.06, "HSE06-D3(BJ)": 1.26, "ωB97M-V": 1.13, "spread": "0.42 eV (38%)"}, "vibrations": "calculated and estimated", "log10_rate_per_molecule_per_second": {"r²SCAN+rVV10": [4.8, 6.9], "rev-vdW-DF2": [4.3, 6.7, 8.0], "optB88-vdW": [0.9, 4.2, 6.4], "HSE06-D3(BJ)": [0.2, 3.6, 5.9], "ωB97M-V": [0.3, 3.7, 6.0]}, "notes_on_the_results": {"doubts": ["A stretch of its way has no located saddle, and a higher one may lie there.", "Its top has no imaginary vibration among the atoms that were moved, so it's very flat, or needs more of the face to move.", "The layer is crowded, in that its weakest molecule gains 0.5 eV less than a lone one in r²SCAN+rVV10. Any one molecule's loss can relieve that, so a fast loss may only thin the layer."]}}, "loss_by_H₂O": {"equation": "C₆H₆N* + H₂O → aniline + OH*", "doubts": ["Some of these results are doubtful; see the notes after them."], "reaction_energy_with_the_by_product_in_the_gas_eV": {"r²SCAN+rVV10": -0.2, "rev-vdW-DF2": -0.23, "optB88-vdW": -0.03, "HSE06-D3(BJ)": 0.04, "ωB97M-V": -0.04, "spread": "0.27 eV (135%)"}, "vibrations": "calculated", "notes_on_the_results": {"doubts": ["A stretch of its way has no located saddle, and a higher one may lie there.", "One of its bonds parts where no saddle was located, so its saddle is that of another stage.", "The layer is crowded, in that its weakest molecule gains 0.5 eV less than a lone one in r²SCAN+rVV10. Any one molecule's loss can relieve that, so a fast loss may only thin the layer."]}}, "notes_on_the_results": {"doubts": ["At 200 °C, with the inhibitor at 100 Pa and what it gives off at 0.1 Pa, this layer's free energy is about 1.2 eV a cell above that of the clean face, by r²SCAN+rVV10 and a lone molecule's thermal terms. So it would fill only with more of the inhibitor, or less of that gas."]}}}, "precursor_on_a_full_layer": {"Ru(0001)": {"cell": "1.57 nm², with 139 atoms in the slab and its layer, 2×2 k-points and a cutoff of 510 eV", "not_searched": ["The clean face's reaction Hf(MeCp)₂Me₂ → Hf(MeCp)₂Me* + Me* wasn't searched here."], "whole_molecule": {"held_by": "no bond or hydrogen bond, going by distances", "shortest_distances_Å": {"its H to the face's Ru": 2.66}, "height_of_its_Hf_above_the_undisturbed_layer's_highest_heavy_atom_Å": 3.0, "bader_charge_of_the_bound_molecule_e": -0.04, "binding_energy_eV": {"r²SCAN+rVV10": -1.04, "rev-vdW-DF2": -0.83, "optB88-vdW": -1.12, "spread": "0.29 eV (28%)"}, "vibrations": "estimated", "desorption": {"log10_prefactor_per_second_at_250_C": 18.4, "log10_rate_constant_per_second": {"r²SCAN+rVV10": [7.3, 9.5, 10.9], "rev-vdW-DF2": [9.8, 11.4, 12.5], "optB88-vdW": [6.4, 8.7, 10.2], "spread": [3.4, 2.7, 2.3]}}}, "fastest_reaction_by_r²SCAN+rVV10_at_250_C": {"equation": "Hf(MeCp)₂Me₂ → C₁₄H₁₉Hf* + H*, by C–H scission", "doubts": ["Some of these results are doubtful; see the notes after them."], "sort": "scission of one of its C–H bonds", "lengths_at_its_top_Å": {"C–H, parting": 1.48}, "reaction_energy_eV": {"r²SCAN+rVV10": -1.42, "rev-vdW-DF2": -1.02, "optB88-vdW": -1.11, "spread": "0.40 eV (28%)"}, "vibrations": "estimated", "log10_prefactor_per_second_at_250_C": 11.8, "notes_on_the_results": {"doubts": ["By r²SCAN+rVV10 at 250 °C its H could return within a second, so its rate holds only if that H is carried off."]}}, "other_reactions": [{"equation": "[C₆H₆N]* + Hf(MeCp)₂Me₂ → Me* + [C₆H₆N]Hf(MeCp)₂Me*, where the inhibitor's group is in square brackets", "doubts": ["Some of these results are doubtful; see the notes after them."], "r²SCAN+rVV10": {"reaction_energy_eV": -1.61}, "notes_on_the_results": {"doubts": ["At 250 °C its product mostly falls back.", "Its saddle wasn't followed down to the reactants and the products."]}}, {"equation": "Hf(MeCp)₂Me₂ → its products* (Hf–C parted)", "doubts": ["Some of these results are doubtful; see the notes after them."], "r²SCAN+rVV10": {"reaction_energy_eV": -1.24}, "notes_on_the_results": {"doubts": ["No barrier was found.", "At 250 °C its product mostly falls back.", "That nothing hinders its way from the gas is the learned potential's finding alone."]}}]}, "HfO₂": {"note": "These take the layer as given, though r²SCAN+rVV10 doesn't show it to stay at 150 or 250 or 350 °C.", "cell": "1.19 nm², with 160 atoms in the slab and its layer, 1×1 k-points and a cutoff of 540 eV", "doubts": ["Some of these results are doubtful; see the notes after them."], "not_searched": ["The clean face's reaction Hf(MeCp)₂Me₂ → Hf(MeCp)₂Me* + Me* wasn't searched here."], "whole_molecule": {"held_by": "no bond or hydrogen bond, going by distances", "shortest_distances_Å": {"its H to an inhibitor's C": 2.51}, "height_of_its_Hf_above_the_undisturbed_layer's_highest_heavy_atom_Å": 1.8, "bader_charge_of_the_bound_molecule_e": -0.01, "binding_energy_eV": {"r²SCAN+rVV10": -0.71, "rev-vdW-DF2": -0.64, "optB88-vdW": -0.96, "HSE06-D3(BJ)": -0.79, "ωB97M-V": -0.87, "spread": "0.32 eV (45%)"}, "vibrations": "estimated", "desorption": {"log10_prefactor_per_second_at_250_C": 18.4, "log10_rate_constant_per_second": {"r²SCAN+rVV10": [11.2, 12.6, "at once"], "rev-vdW-DF2": [12.1, "at once", "at once"], "optB88-vdW": [8.2, 10.2, 11.5], "HSE06-D3(BJ)": [10.3, 11.9, 12.9], "ωB97M-V": [9.4, 11.1, 12.3], "spread": [3.9, null, null]}}}, "notes_on_the_results": {"doubts": ["The bound precursor comes within 2.6 Å of its periodic image, so its energy includes that contact."]}}}, "precursor_on_a_layer_with_one_molecule_missing": {"Ru(0001)": {"cell": "1.57 nm², with 126 atoms in the slab and its layer, 2×2 k-points and a cutoff of 510 eV", "not_searched": ["The clean face's reaction Hf(MeCp)₂Me₂ → Hf(MeCp)₂Me* + Me* wasn't searched here."], "whole_molecule": {"held_by": "bonding of its Hf to the face's Ru, bonding of its C to the face's Ru and bonding of its H to the face's Ru", "shortest_distances_Å": {"its C to the face's Ru": 2.13, "its Hf to the face's Ru": 2.6}, "height_of_its_Hf_above_the_undisturbed_layer's_highest_heavy_atom_Å": 0.1, "bader_charge_of_the_bound_molecule_e": -0.31, "binding_energy_eV": {"r²SCAN+rVV10": -2.28, "rev-vdW-DF2": -1.72, "optB88-vdW": -1.44, "spread": "0.84 eV (37%)"}, "vibrations": "estimated", "desorption": {"log10_prefactor_per_second_at_250_C": 20.1, "log10_rate_constant_per_second": {"r²SCAN+rVV10": [-7.3, -2.0], "rev-vdW-DF2": [-0.6, 3.4, 6.1], "optB88-vdW": [2.7, 6.1, 8.3]}}}, "fastest_reaction_by_r²SCAN+rVV10_at_250_C": {"equation": "Hf(MeCp)₂Me₂ → C₁₄H₁₉Hf* + H*, by C–H scission", "doubts": ["Some of these results are doubtful; see the notes after them."], "sort": "scission of one of its C–H bonds", "reaction_energy_eV": {"rev-vdW-DF2": -1.44, "optB88-vdW": -1.16}, "vibrations": "estimated", "log10_prefactor_per_second_at_250_C": 13.1, "notes_on_the_results": {"doubts": ["By r²SCAN+rVV10 at 250 °C its H could return within a second, so its rate holds only if that H is carried off."]}}, "other_reactions": [{"doubts": ["Some of these results are doubtful; see the notes after them."], "r²SCAN+rVV10": {"reaction_energy_eV": -2.48}, "notes_on_the_results": {"doubts": ["Its top is a constrained structure, and no saddle.", "At 250 °C its product mostly falls back.", "Its top is a structure with its bonds held at the far end of the learned potential's path, which was still rising there.", "Other bonds changed too, or an inhibitor was pushed up, and the energies include that."]}}]}, "HfO₂": {"note": "These take the layer as given, though r²SCAN+rVV10 doesn't show it to stay at 150 or 250 or 350 °C.", "cell": "1.19 nm², with 149 atoms in the slab and its layer, 1×1 k-points and a cutoff of 540 eV", "not_searched": ["The clean face's reaction Hf(MeCp)₂Me₂ → Hf(MeCp)₂Me* + Me* wasn't searched here."], "whole_molecule": {"held_by": "no bond or hydrogen bond, going by distances", "shortest_distances_Å": {"its H to an inhibitor's C": 2.67}, "height_of_its_Hf_above_the_undisturbed_layer's_highest_heavy_atom_Å": 1.6, "bader_charge_of_the_bound_molecule_e": -0.01, "binding_energy_eV": {"r²SCAN+rVV10": -0.84, "rev-vdW-DF2": -0.72, "optB88-vdW": -1.05, "HSE06-D3(BJ)": -0.9, "ωB97M-V": -0.98, "spread": "0.33 eV (39%)"}, "vibrations": "estimated", "desorption": {"log10_prefactor_per_second_at_250_C": 18.4, "log10_rate_constant_per_second": {"r²SCAN+rVV10": [9.7, 11.4, 12.5], "rev-vdW-DF2": [11.2, 12.6, "at once"], "optB88-vdW": [7.2, 9.4, 10.8], "HSE06-D3(BJ)": [8.9, 10.8, 12.0], "ωB97M-V": [8.0, 10.0, 11.3], "spread": [4.0, 3.2, null]}}}, "other_reactions": [{"equation": "O–H* + Hf(MeCp)₂Me₂ → O–Hf(MeCp)₂Me* + CH₄", "doubts": ["Some of these results are doubtful; see the notes after them."], "r²SCAN+rVV10": {"reaction_energy_with_the_by_product_in_the_gas_eV": -0.57}, "notes_on_the_results": {"doubts": ["Its saddle wasn't followed down to the reactants and the products.", "Its product is a lower form that another search met, perhaps at another place, and no path to that form was searched.", "The search drew one of the face's own O atoms 2.1 Å up, and the energies include that. No barrier to that was calculated.", "The search drew one of the face's own O atoms 2.3 Å up in the products, and the energies include that. No barrier to that was calculated.", "Other bonds changed too, or an inhibitor was pushed up, and the energies include that."]}}, {"equation": "O–H* + Hf(MeCp)₂Me₂ → O–Hf(MeCp)Me₂* + MeCpH", "doubts": ["Some of these results are doubtful; see the notes after them."], "r²SCAN+rVV10": {"reaction_energy_with_the_by_product_in_the_gas_eV": 0.96}, "notes_on_the_results": {"doubts": ["Its saddle wasn't followed down to the reactants and the products.", "The search drew one of the face's own O atoms 2.3 Å up, and the energies include that. No barrier to that was calculated.", "The search drew one of the face's own O atoms 2.3 Å up in the products, and the energies include that. No barrier to that was calculated.", "Other bonds changed too, or an inhibitor was pushed up, and the energies include that."]}}]}}, "comparison": {"about": "These are calculated steps on ideal slabs, and no forecast of whether or where a film grows, even where the methods agree. A rule that we built on such steps called 22 of 50 published cases of selective deposition rightly (44%), where always saying “no selectivity” gets 25. What follows comes from the same states as the rates above. The precursor's uptake is how often an empty site gains it for at least a second. Where the bound molecule stays that long, every collision is assumed to count, less any that a calculated saddle before that state turns back. Otherwise it's the collisions times the chance of its likeliest reaction that leaves its central atom there. It has a range where a product can fall back or carry that atom off, or where the whole molecule, if it ignored its neighbours, would fill most sites but leaves within a second, as the further step that uses that state up takes a second or no time. Where r²SCAN+rVV10 has a by-product leave within that second, its calculated exit is the further step, and gives no range. By our own criterion the inhibitor stays where a lone molecule takes the layer's form within 100 s at 100 Pa, and then can't return to the gas within a second. A form that loses an H to a metal, or an acidic one to a bare metallic nitride's N or a metal's adsorbed O (whose hop to the metal is assumed), stays instead unless it's over 0.2 eV uphill in free energy, with that H adsorbed or gone as H₂ at 0.1 Pa, and always where we lack the H's energy. The layer is then taken to be complete, unless heat removes one of its molecules, or takes one over the top of a scission on a metal (other than a β hydrogen's), within a second, which may only thin it, and the precursor then has no rate. Nor has it where a form that wouldn't last crosses such a top, or loses one of two fragments other than H, sooner than it returns to the gas. Otherwise, where no form stays the surface is taken to be clean, though a few molecules may still break there, and where only another form does, whose layer wasn't calculated, the precursor has no rate. A layer is full by our own cut-off on what a further molecule gains, and a missing molecule's site is as it was before the inhibitor came. Further bonds, cross-links and reactions of a molecule's leftover ligands are left out, and only a few sorts of loss were searched. A form that has given off a by-product is assumed not to return, though on a hydroxylated oxide it might, by taking a neighbouring OH's proton.", "the_inhibitor's_fate": {"Ru(0001)": {"note": "These leave out its decomposition, which has no calculated rate.", "r²SCAN+rVV10": ["stays unless it decomposes", "stays unless it decomposes", "stays unless it decomposes"], "rev-vdW-DF2": ["stays unless it decomposes", "stays unless it decomposes", "stays unless it decomposes"], "optB88-vdW": ["stays unless it decomposes", "stays unless it decomposes", "stays unless it decomposes"]}, "HfO₂": {"r²SCAN+rVV10": ["thins or decomposes", "thins or decomposes", "thins or decomposes"], "rev-vdW-DF2": ["thins or decomposes", "thins or decomposes", "thins or decomposes"], "optB88-vdW": ["thins or decomposes", "thins or decomposes", "thins or decomposes"], "HSE06-D3(BJ)": ["thins or decomposes", "thins or decomposes", "thins or decomposes"], "ωB97M-V": ["reacts too slowly to stay", "thins or decomposes", "thins or decomposes"]}}, "log10_of_the_precursor's_uptake_on_Ru(0001)_over_that_on_HfO₂": {"without the inhibitor": {"r²SCAN+rVV10": ["0.0 to 1.5", 2.5, 3.3], "rev-vdW-DF2": [4.2, 4.8, 5.1], "optB88-vdW": [0.7, 1.8, 2.7], "spread": [4.2, 3.0, 2.4]}}, "at_250_C": {"the inhibitor": "By r²SCAN+rVV10, on Ru(0001) the inhibitor stays unless it decomposes, and on HfO₂ it thins or decomposes. On Ru(0001) one more molecule would still lower the free energy, by about 0.2 eV, so a real layer may be denser, and may block better. On Ru(0001) no rate is given for the layer's loss by heat. On HfO₂ heat removes a better-held molecule of the layer in very roughly 10^-5 s (C₆H₆N* + H* → aniline, +1.1 eV). What that leaves can differ from the calculated gap. On HfO₂ H₂O removes a better-held molecule of the layer in very roughly 10^-4 s (C₆H₆N* + H₂O → aniline + OH*, -0.2 eV). What that leaves can differ from the calculated gap.", "without the inhibitor": "By r²SCAN+rVV10, on Ru(0001) the precursor binds by 3.0 eV and stays, and is assumed to be taken up at every collision, which is an upper limit, as any barrier on its way in is left out. On Ru(0001) its bound state already has a bond far longer than in the gas, and so is partly reacted. On HfO₂ the precursor is taken up by reacting (O–H* + Hf(MeCp)₂Me₂ → O–Hf(MeCp)₂Me* + CH₄), at very roughly 10^2 s⁻¹. On HfO₂ the top is approximate, so the rate is rough. On HfO₂ part of that reaction's way has no calculated top, so the rate may be too high. Its calculated uptake is at least tenfold faster on Ru(0001) by all 3 methods. It's over 1 s⁻¹ on both by r²SCAN+rVV10 and optB88-vdW."}}, "run_times": {"about": "Measured hours of all the calculations that this pair draws on, most of which other records share. A card is a GPU.", "programs": ["dft", "dft", "PET-MAD-S 1.6.0", "simple-dftd3 1.7"], "r²SCAN+rVV10": {"core_hours": 4727.92, "card_hours": 0.31}, "rev-vdW-DF2": {"core_hours": 343.34}, "optB88-vdW": {"core_hours": 393.63}, "HSE06-D3(BJ)": {"core_hours": 85.98, "card_hours": 0.24}, "ωB97M-V": {"core_hours": 255.26, "card_hours": 0.54}, "searches, and other runs": {"core_hours": 955.34, "card_hours": 0.48}}}